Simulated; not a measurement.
{"formula": "Ce2GeBr2", "space_group": "R-3m", "property": "band gap", "method": {"name": "HSE06, without phonons or spin–orbit coupling", "program": "dft", "known_error": "We have no test on such magnets, and in our tests on 44 magnetic insulators of 3d metals HSE06 missed the measured gap by 0.7 eV on average."}, "notes": ["Coordinates of k are in the reciprocal axes of the conventional cell.", "The remaining notes are on the crystal's structure and ground state.", "r²SCAN leaves the 4f electron of trivalent Ce at the Fermi level, which can make an insulator a metal. A partly filled 4f shell has several states in r²SCAN, and a calculation can end in one that is up to 0.1 eV per atom above the lowest.", "r²SCAN+rVV10 can choose the wrong magnetic order, or give one to a crystal that really has none."], "values": {"band_gap_eV": 0.76, "gap_type": "indirect", "valence_top_at": "Γ", "conduction_bottom_at": "zone-boundary point k = (0, 0.5, 1)", "least_direct_gap_eV": 0.89, "least_direct_gap_at": "zone-boundary point k = (0, 0.5, 1)"}, "structure": {"cell": {"a": 4.341, "c": 29.713}, "sites": [["Ce", "6c", 0, 0, 0.3901], ["Ge", "3a", 0, 0, 0], ["Br", "6c", 0, 0, 0.2174]], "relaxed_in": "r²SCAN+rVV10", "starting_structure": "a calculated one from the Open Quantum Materials Database"}, "ground_state": {"method": "r²SCAN+rVV10", "program": "dft", "energy_above_hull_meV_per_atom": null, "band_gap_eV": 0.25, "magnetic_order": "antiferromagnetic"}, "notes_on_the_results": {"notes": ["The remaining notes are on the crystal's structure and ground state.", "The f electrons can settle in several states here, and a plain start needn't reach the lowest. So after a first relaxation and search of the magnetic orders, the DFT code searched for it, on coarse settings and with no symmetry imposed. The r²SCAN+rVV10 structure and order were then found again, starting from that search's orbitals. A lower state may still exist, as in a larger cell. The crystal isn't compared with competing phases, since their orbitals weren't searched in that way."]}, "run_times": {"this_property": ["HSE06 single point with band energies, 4 runs (5 atoms, 42 k-points, spin-polarised): from 2.2 min to 5.5 min (both of those: bands at 6 k-points) on 16 vCPUs (Intel Xeon), summing to 15 min.", "PBEsol+U single point (5 atoms, 15 k-points, spin-polarised): 70 s on 4 vCPUs (Intel Xeon).", "PBEsol+U single point (5 atoms, 15 k-points, spin-polarised): 3 s on 16 vCPUs (Intel Xeon).", "PBEsol+U search for the lowest filling of the orbitals (5 atoms, 15 k-points, spin-polarised, light settings): 67 s on 4 vCPUs (Intel Xeon).", "Together these used 4.1 vCPU-hours."]}}